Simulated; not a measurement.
{"material": "amorphous SiO₂/largely crystalline HfO₂ with an oxide layer of 50% Mg and 50% Nb, at 10.9×10¹⁴ cations/cm²", "family": "thinner and thicker dipole layers between amorphous silica and largely crystalline hafnia", "design": {"dopant": "Mg", "codopant": "Nb", "share": 50, "cations": 12}, "added_cations_1e14_per_cm2": {"Mg": 5.44, "Nb": 5.44}, "method": "Learned potentials made this structure. NEP89 quenched the two films, and PET-MAD relaxed them, and then, with every mass set to 25 u, melted the middle of the stack at 5000 K, held it at 3200 K for 4.5 ps, cooled it to 1400 K in 9 ps and then to 100 K, and relaxed it. r²SCAN at 500 eV (PAW, Γ point, dipole correction) then relaxed it for up to 12 steps, towards 0.12 eV/Å. Atoms tagged 0 stayed where the potentials put them, and those tagged 2 moved as one body. The undoped stacks' and crystalline oxides' values were calculated beforehand in the DFT code, with the same PAW files. A threshold shift is the vacuum step of a blank, which is the same stack with a layer of HfO₂, less this stack's. The blank's layer has as many cations as this one. What HSE06 adds to the blank is taken from a blank with eight. No cell was tested for whether bonds still join the silica to the hafnia.", "check_against_measurements": "At this dose the method failed its check. With La, Al and Y, mean shifts from the blank were 0.37 V off, where predicting no shift gives 0.29, though the three came out in the measured order. From the stack with no layer, which wasn't the check's zero, they were 0.20 V off. The measured values were interpolated or scaled from other doses, and the other elements and quantities are unchecked at this one. Measured with Mg alone, in other stacks: −0.2 V (Ritzenthaler et al., ICICDT 2015) and −0.5 V (Sato et al., VLSI Symposium 2008), both at unknown doses. No measured shift was compared for Nb.", "limits": "There is no silicon channel, gate metal or fixed charge, and the layer was put at the interface by hand. The potentials have no explicit long-range electrostatics. PET-MAD's energies favour large dipoles more than r²SCAN's do, so it probably exaggerates differences between layers. The slab's free faces can set its gap. The melt's height is fixed by an assumed volume for each oxide, which the added thickness mostly repeats.", "note": "This is one small glass. Its step scatters from glass to glass by 0.6 to 1.2 V, depending on the layer, so only the mean of many is a prediction. A state's shares are as the DFT code divides it among the atoms, and another division would give other shares.", "zero_of_the_shifts": "The blank only adds HfO₂ to HfO₂, which should shift nothing, yet its vacuum step lies 0.41 ± 0.05 V from that of the stack with no layer, for an unknown cause. So the zero of these shifts is unsure by about that much, and those from the blank were mostly more negative than the measured ones. This layer's mean shift is negative from the blank and positive from the stack with no layer, so the calculation doesn't show which way it moves a threshold.", "threshold_shift_of_all_cells_V": {"mean": -0.16, "standard_error": 0.075, "cells": 128, "mean_from_the_stack_with_no_layer": 0.25}, "r2SCAN": {"vacuum_step_hafnia_less_silica_eV": -1.36, "slab_gap_eV": 3.089, "highest_filled_state_shares": {"O": 0.94, "Si": 0.05, "Hf": 0.0, "Mg": 0.01, "Nb": 0.0}, "lowest_empty_state_shares": {"O": 0.34, "Si": 0.0, "Hf": 0.03, "Mg": 0.01, "Nb": 0.62}, "threshold_shift_V": 0.214, "largest_force_left_eV_per_angstrom": 0.101, "dopants": {"Mg": {"effective_coordination_number": 4.33, "oxygen_bond_angstrom": 2.029, "share_of_its_oxygens_on_Si": 0.39, "share_of_its_oxygens_on_Hf": 0.22}, "Nb": {"effective_coordination_number": 5.22, "oxygen_bond_angstrom": 1.979, "share_of_its_oxygens_on_Si": 0.18, "share_of_its_oxygens_on_Hf": 0.5}}, "Si_O_Si_bridges": 42, "oxygens_on_one_Si": 11, "O_O_bonds": 0}, "structure_from_the_learned_potentials": {"cell_angstrom": [10.5, 10.5, 30.0], "elements": "O Si Si O O Si Si O O Si O O Si O O O O O Si O O O O O O O O O Si O O Si O O O Si Si O O O Si O O O Si O O Si O O Si Si Si O Si O O O O Si O O Si Si Si O Si Si O O O O O O Hf O Hf Hf O O O O Hf Hf O Hf O O O O O O Hf Hf O O Hf Hf O O Hf O O Hf Hf O O O O Hf Hf O O Hf O O Hf O O O O O Hf O O Hf O Hf O Hf O O O O Hf O O O Hf O O O O Hf O Mg Mg O Nb O O O O O Mg O Mg O O O O Mg Mg O Nb O O O Nb O Nb O O O Nb Nb O", "tags": "011101000001011010001111010101010000000011110111101000111001010111011001112211222121221112221211221122122221111211211122121212111222221211221121111111111111111111111111111111111", "positions_angstrom": [[0.079, 10.281, 7.656], [5.964, 5.225, 12.901], [8.755, 4.434, 12.166], [1.202, 3.495, 9.774], [1.404, 2.57, 7.452], [6.189, 3.846, 8.769], [5.028, 10.358, 7.021], [2.867, 2.865, 5.342], [10.083, 4.404, 7.676], [9.795, 4.608, 6.065], [2.537, 8.238, 8.425], [9.051, 3.369, 10.971], [1.362, 2.436, 5.831], [1.111, 7.342, 12.379], [4.662, 9.494, 13.673], [9.0, 10.304, 5.497], [6.778, 0.364, 10.571], [5.268, 10.115, 8.6], [1.043, 3.939, 8.252], [8.203, 4.44, 5.713], [8.222, 9.36, 9.119], [6.704, 5.272, 9.065], [0.691, 2.18, 11.885], [0.688, 8.855, 10.215], [4.459, 1.349, 6.717], [0.342, 9.917, 12.745], [0.972, 0.906, 5.441], [6.093, 8.342, 10.423], [0.024, 10.211, 6.019], [1.78, 4.676, 11.974], [4.045, 9.175, 6.488], [4.865, 2.867, 11.402], [6.815, 3.069, 7.496], [0.403, 8.743, 5.498], [2.076, 5.134, 7.857], [9.358, 0.05, 8.709], [3.682, 5.298, 8.079], [0.218, 3.483, 5.304], [10.279, 6.094, 5.615], [7.656, 1.917, 5.378], [3.113, 9.658, 13.429], [2.737, 9.268, 11.89], [9.836, 5.6, 11.994], [3.279, 2.52, 11.241], [0.621, 7.326, 6.238], [4.077, 5.4, 9.607], [7.29, 5.047, 11.947], [6.606, 9.611, 9.566], [5.802, 1.858, 12.305], [2.228, 7.192, 6.027], [1.146, 8.871, 11.806], [4.264, 2.882, 6.188], [7.805, 0.562, 6.242], [8.265, 0.832, 7.787], [9.706, 1.902, 11.251], [5.565, 2.907, 9.906], [7.033, 10.084, 13.16], [6.435, 10.212, 6.238], [4.238, 3.925, 7.446], [0.858, 5.967, 11.588], [4.31, 6.599, 7.326], [8.714, 3.792, 13.693], [3.308, 7.849, 7.036], [1.805, 3.213, 11.252], [1.138, 7.713, 9.117], [9.835, 0.974, 9.934], [7.058, 3.302, 5.926], [7.051, 0.79, 12.09], [1.082, 6.346, 10.012], [5.545, 3.432, 5.309], [0.199, 7.421, 7.822], [8.587, 1.303, 12.263], [6.948, 7.263, 20.752], [6.996, 1.865, 18.749], [4.193, 3.745, 23.17], [0.311, 3.748, 24.645], [5.866, 9.023, 20.601], [3.124, 7.226, 19.378], [5.608, 5.5, 22.687], [3.079, 5.495, 22.882], [2.753, 0.244, 24.693], [1.68, 0.306, 20.771], [6.857, 1.994, 24.271], [0.488, 5.401, 20.557], [8.33, 5.495, 22.883], [6.858, 8.993, 24.271], [2.028, 8.983, 19.006], [4.387, 0.286, 20.994], [9.655, 8.915, 19.111], [8.002, 7.243, 24.694], [5.562, 3.748, 24.642], [5.606, 1.998, 22.685], [2.613, 3.627, 18.458], [1.608, 8.992, 24.272], [9.649, 0.285, 20.921], [9.507, 2.203, 19.054], [1.607, 5.494, 24.273], [4.194, 7.245, 23.172], [6.913, 0.246, 20.695], [9.615, 9.071, 15.088], [1.607, 1.994, 24.271], [0.312, 0.248, 24.644], [4.407, 5.403, 19.123], [9.445, 3.745, 23.171], [9.444, 7.246, 23.171], [0.311, 7.249, 24.647], [0.357, 1.999, 22.687], [9.301, 0.233, 17.371], [7.013, 3.744, 20.406], [8.393, 7.172, 19.283], [5.808, 5.407, 20.627], [3.08, 8.994, 22.883], [1.829, 5.654, 18.841], [7.987, 3.682, 18.57], [8.003, 0.244, 24.693], [4.093, 2.093, 19.057], [8.397, 0.364, 19.228], [1.081, 10.19, 16.469], [2.752, 7.242, 24.695], [3.079, 1.996, 22.881], [4.411, 7.262, 20.984], [8.329, 8.995, 22.882], [3.094, 0.271, 19.358], [2.753, 3.744, 24.696], [9.542, 5.364, 18.985], [9.443, 0.246, 23.169], [4.553, 9.147, 19.053], [5.663, 2.066, 20.46], [1.736, 3.639, 20.331], [4.193, 0.246, 23.17], [5.561, 0.249, 24.643], [0.358, 5.499, 22.688], [8.33, 1.996, 22.881], [5.561, 7.248, 24.646], [0.587, 8.975, 20.571], [0.358, 8.998, 22.687], [9.653, 7.154, 20.969], [4.601, 3.753, 21.125], [6.858, 5.494, 24.272], [5.608, 8.998, 22.688], [6.066, 7.015, 16.427], [9.831, 3.758, 21.133], [8.003, 3.744, 24.695], [0.433, 2.064, 20.541], [2.161, 8.888, 14.51], [5.617, 6.416, 10.292], [5.885, 8.57, 12.471], [1.639, 7.213, 20.816], [7.567, 3.378, 15.2], [1.407, 1.975, 15.575], [3.86, 4.398, 16.885], [4.862, 4.246, 12.222], [6.313, 4.695, 14.403], [8.955, 3.151, 16.621], [2.546, 8.626, 16.436], [6.74, 9.67, 16.044], [0.38, 5.696, 17.432], [6.658, 4.085, 16.903], [6.813, 1.746, 15.008], [1.582, 1.63, 18.512], [8.82, 7.316, 17.258], [8.181, 10.425, 14.804], [5.365, 0.209, 15.022], [0.9, 3.739, 17.351], [0.868, 0.155, 14.559], [2.589, 0.68, 13.767], [3.908, 7.277, 17.422], [9.76, 1.147, 14.977], [0.161, 1.877, 16.863], [5.508, 6.703, 12.543], [5.635, 8.736, 17.208], [6.892, 5.672, 18.758], [7.043, 8.948, 18.728], [0.909, 7.528, 16.853], [5.264, 5.509, 17.331], [9.956, 8.758, 16.857], [4.23, 9.842, 16.54]]}, "structure_after_r2SCAN": {"cell_angstrom": [10.5, 10.5, 30.0], "elements": "O Si Si O O Si Si O O Si O O Si O O O O O Si O O O O O O O O O Si O O Si O O O Si Si O O O Si O O O Si O O Si O O Si Si Si O Si O O O O Si O O Si Si Si O Si Si O O O O O O Hf O Hf Hf O O O O Hf Hf O Hf O O O O O O Hf Hf O O Hf Hf O O Hf O O Hf Hf O O O O Hf Hf O O Hf O O Hf O O O O O Hf O O Hf O Hf O Hf O O O O Hf O O O Hf O O O O Hf O Mg Mg O Nb O O O O O Mg O Mg O O O O Mg Mg O Nb O O O Nb O Nb O O O Nb Nb O", "tags": "011101000001011010001111010101010000000011110111101000111001010111011001112211222121221112221211221122122221111211211122121212111222221211221121111111111111111111111111111111111", "positions_angstrom": [[0.079, 10.281, 7.656], [5.9, 5.302, 12.794], [8.666, 4.55, 11.936], [1.134, 3.559, 9.787], [1.404, 2.57, 7.452], [6.137, 3.878, 8.722], [5.028, 10.358, 7.021], [2.867, 2.865, 5.342], [10.083, 4.404, 7.676], [9.795, 4.608, 6.065], [2.537, 8.238, 8.425], [8.964, 3.43, 10.796], [1.362, 2.436, 5.831], [0.95, 7.467, 12.33], [4.644, 9.545, 13.396], [9.0, 10.304, 5.497], [6.801, 0.419, 10.469], [5.268, 10.115, 8.6], [1.043, 3.939, 8.252], [8.203, 4.44, 5.713], [8.24, 9.351, 9.098], [6.68, 5.304, 8.954], [0.582, 2.311, 11.896], [0.554, 8.894, 10.104], [4.459, 1.349, 6.717], [0.299, 10.115, 12.524], [0.972, 0.906, 5.441], [6.143, 8.356, 10.373], [0.024, 10.211, 6.019], [1.68, 4.772, 12.008], [4.045, 9.175, 6.488], [4.781, 2.905, 11.355], [6.815, 3.069, 7.496], [0.403, 8.743, 5.498], [2.076, 5.134, 7.857], [9.358, 0.05, 8.709], [3.682, 5.298, 8.079], [0.218, 3.483, 5.304], [10.279, 6.094, 5.615], [7.656, 1.917, 5.378], [3.111, 9.761, 13.137], [2.65, 9.302, 11.649], [9.734, 5.718, 11.741], [3.19, 2.611, 11.193], [0.621, 7.326, 6.238], [4.094, 5.38, 9.601], [7.179, 5.136, 11.759], [6.628, 9.627, 9.516], [5.672, 1.82, 12.224], [2.228, 7.192, 6.027], [1.044, 8.966, 11.676], [4.264, 2.882, 6.188], [7.805, 0.562, 6.242], [8.265, 0.832, 7.787], [9.64, 1.991, 11.183], [5.535, 2.954, 9.888], [7.019, 10.161, 13.059], [6.435, 10.212, 6.238], [4.238, 3.925, 7.446], [0.8, 6.07, 11.541], [4.31, 6.599, 7.326], [8.688, 3.948, 13.466], [3.308, 7.849, 7.036], [1.728, 3.313, 11.27], [1.132, 7.746, 9.088], [9.822, 1.01, 9.916], [7.058, 3.302, 5.926], [6.997, 0.857, 11.986], [1.178, 6.409, 10.001], [5.545, 3.432, 5.309], [0.199, 7.421, 7.822], [8.498, 1.44, 12.198], [7.006, 7.478, 20.42], [7.069, 2.077, 18.44], [4.24, 3.957, 22.795], [0.358, 3.96, 24.27], [5.922, 9.232, 20.244], [3.158, 7.407, 19.01], [5.656, 5.712, 22.313], [3.126, 5.707, 22.507], [2.8, 0.456, 24.318], [1.742, 0.509, 20.422], [6.904, 2.206, 23.896], [0.54, 5.602, 20.185], [8.378, 5.707, 22.508], [6.905, 9.206, 23.896], [2.095, 9.194, 18.648], [4.439, 0.502, 20.627], [9.721, 9.122, 18.745], [8.05, 7.455, 24.32], [5.609, 3.96, 24.268], [5.653, 2.21, 22.31], [2.684, 3.821, 18.099], [1.655, 9.204, 23.897], [9.708, 0.492, 20.553], [9.591, 2.39, 18.682], [1.655, 5.706, 23.898], [4.242, 7.457, 22.797], [6.969, 0.443, 20.349], [9.69, 9.316, 14.788], [1.655, 2.206, 23.896], [0.359, 0.46, 24.269], [4.454, 5.606, 18.743], [9.492, 3.957, 22.796], [9.491, 7.458, 22.796], [0.358, 7.461, 24.272], [0.404, 2.211, 22.312], [9.284, 0.433, 17.0], [7.057, 3.972, 20.072], [8.43, 7.389, 18.935], [5.844, 5.632, 20.259], [3.127, 9.206, 22.508], [1.88, 5.848, 18.475], [8.076, 3.906, 18.292], [8.05, 0.456, 24.318], [4.163, 2.293, 18.681], [8.445, 0.582, 18.882], [1.119, 10.437, 16.21], [2.8, 7.454, 24.32], [3.126, 2.209, 22.507], [4.46, 7.471, 20.603], [8.377, 9.208, 22.508], [3.152, 0.483, 19.003], [2.801, 3.956, 24.321], [9.599, 5.576, 18.614], [9.49, 0.458, 22.795], [4.62, 9.381, 18.684], [5.716, 2.279, 20.1], [1.787, 3.852, 19.97], [4.24, 0.458, 22.795], [5.608, 0.461, 24.268], [0.406, 5.711, 22.313], [8.377, 2.208, 22.506], [5.608, 7.46, 24.271], [0.654, 9.186, 20.206], [0.405, 9.21, 22.312], [9.705, 7.363, 20.597], [4.641, 3.967, 20.741], [6.905, 5.706, 23.897], [5.655, 9.21, 22.313], [6.097, 7.208, 16.069], [9.87, 3.965, 20.743], [8.051, 3.956, 24.32], [0.504, 2.267, 20.177], [2.132, 9.078, 14.255], [5.637, 6.447, 10.204], [5.95, 8.58, 12.364], [1.69, 7.42, 20.451], [7.601, 3.534, 14.996], [1.516, 2.17, 15.263], [3.91, 4.604, 16.516], [4.82, 4.241, 12.234], [6.324, 4.885, 14.304], [9.016, 3.399, 16.335], [2.588, 8.834, 16.159], [6.786, 9.86, 15.768], [0.442, 5.876, 17.057], [6.693, 4.208, 16.694], [6.876, 1.897, 14.767], [1.651, 1.839, 18.192], [8.847, 7.522, 16.894], [8.256, 10.681, 14.626], [5.427, 0.357, 14.637], [0.971, 3.928, 17.001], [0.939, 0.372, 14.293], [2.649, 0.811, 13.439], [3.943, 7.498, 17.071], [9.84, 1.412, 14.714], [0.223, 2.075, 16.527], [5.404, 6.757, 12.429], [5.65, 8.936, 16.877], [6.939, 5.914, 18.412], [7.097, 9.125, 18.393], [0.959, 7.736, 16.544], [5.328, 5.694, 16.959], [10.0, 8.948, 16.549], [4.264, 10.049, 16.189]]}, "run_times": ["melt and quench of 2 cells with the learned potential PET-MAD, 64 runs (177 atoms): 2,523 to 6,088 s each on 4 vCPUs (AMD EPYC, Intel Xeon).", "r²SCAN relaxation, 128 runs (177 atoms): 108 to 919 s each on 16 vCPUs (AMD EPYC, Intel Xeon).", "HSE06 single point, 4 runs (177 atoms): 481 to 632 s each on 16 vCPUs (AMD EPYC)."]}